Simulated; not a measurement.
{"formula": "K2CaCoF6", "space_group": "P2/m", "property": "magnetic ground state among collinear orders", "method": {"name": "r²SCAN+U (U = 2.3 eV on Co)", "program": "dft", "known_error": "On oxides and halides with a U in our tests, it told rightly whether a magnet has a net moment or is an antiferromagnet in 158 of 184, missed measured ordered moments by 0.3 μB on average, and gave an order to 10 of 11 that really have none. Its competing phases and elements may have used any of our builds. Put on one zero, their energies agreed within 0.13 meV per atom in nine of ten, but about one magnetic run in fifty ended in another state."}, "notes": ["The moments are spins alone, and a site's is that within a sphere whose radius is about 0.4 of its atom's shortest bond.", "In our tests on five chlorides and bromides, the gap in r²SCAN with a U was up to 1.5 eV too narrow. We have tested no fluoride, whose gap may be several eV too narrow.", "With a U, an order of the d orbitals can distort a crystal far more than it really does."], "caution": "Some of these results are doubtful; see the notes after them.", "structure": {"cell": {"a": 4.29, "b": 5.966, "c": 5.959, "beta": 90.07}, "sites": [["K", "1a", 0, 0, 0], ["K", "1f", 0, 0.5, 0.5], ["Ca", "1e", 0.5, 0.5, 0], ["Co", "1g", 0.5, 0, 0.5], ["F", "1b", 0, 0.5, 0], ["F", "1c", 0, 0, 0.5], ["F", "4o", 0.4957, 0.2389, 0.738]], "relaxed_in": "r²SCAN+U (U = 2.3 eV on Co)", "starting_structure": "a calculated one, made by putting other elements into a structure from the Materials Project or the Crystallography Open Database and relaxing it with the learned potential PET-OMat"}, "values": {"magnetic_order": "antiferromagnetic", "kind_of_order_is_decided_in_this_method": true, "net_moment_μB_per_formula_unit": 0.0, "site_moments_μB": {"Co": [2.63, -2.63]}, "list_of_orders": [{"order": "the ground state's order (spins opposed in all of the Co–Co pairs at 4.29 Å and half at 5.96 Å)", "energy_meV_per_magnetic_atom": -12.6}, {"order": "spins opposed in all of the Co–Co pairs at 4.29 Å and none at 5.96 Å", "energy_meV_per_magnetic_atom": -12.5}, {"order": "spins opposed in all of the Co–Co pairs at 4.29 Å and all at 5.96 Å", "energy_meV_per_magnetic_atom": -12.5}, {"order": "spins opposed in none of the Co–Co pairs at 4.29 Å and half at 5.96 Å", "energy_meV_per_magnetic_atom": -0.2}, {"order": "parallel spins", "energy_meV_per_magnetic_atom": 0}]}, "ground_state": {"method": "r²SCAN+U", "program": "dft", "energy_above_hull_meV_per_atom": 32}, "notes_on_the_results": {"notes": ["By their coarse meshes of k-points, the list's energies can be several meV off.", "The crystal's structure is within 0.1 Å of space group P4/mmm.", "The crystal's relaxation began in space group P4/mmm with 10 atoms in the primitive cell, and didn't keep that symmetry.", "Spins are opposed in all of the Co–Co pairs at 4.29 Å and in half at 5.96 Å. The spins form alternating (110) layers, 3.5 Å apart. In the usual tetragonal axes of the undistorted crystal, they are (101) layers. The pairs that F bridges at over 140° are Co–F–Co at 4.29 Å (180°), all opposed.", "This is the lowest state found from nine collinear starts. The list's distances and energies, per Co, are from rougher runs with fewer k-points, on the structure relaxed from parallel spins. With the two compared states relaxed and with the full k-points, this state lies 12.6 meV per Co below parallel spins. The list leaves out further states, from 0.0 up.", "The electrons with a U may settle in several states, and this is the lowest that a search found in this cell. The orbitals with a U have less symmetry than the starting structure, and the atoms were free to follow. A run that starts from free atoms' orbitals, with high parallel spins, ends instead in another insulating state. That lies 10 meV per atom above the lowest state that a search of the orbitals finds, with both on a starting guess that a learned potential had relaxed and DFT hadn't."]}}